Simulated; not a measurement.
{"material": "amorphous SiO₂/largely crystalline HfO₂ with an oxide layer of 75% Li and 25% Na", "family": "dipole layers between amorphous silica and largely crystalline hafnia", "design": {"dopant": "Li", "codopant": "Na", "share": 25}, "added_cations_1e14_per_cm2": {"Li": 5.44, "Na": 1.81}, "method": "Learned potentials made this structure. NEP89 quenched the two films, and PET-MAD relaxed them, and then, with every mass set to 25 u, melted the middle of the stack at 5000 K, held it at 3200 K for 4.5 ps, cooled it to 1400 K in 9 ps and then to 100 K, and relaxed it. r²SCAN at 500 eV (PAW, Γ point, dipole correction) then relaxed it for up to 12 steps, towards 0.12 eV/Å. Atoms tagged 0 stayed where the potentials put them, and those tagged 2 moved as one body. The undoped stacks' and crystalline oxides' values were calculated beforehand in the DFT code, with the same PAW files. A threshold shift is the vacuum step of a blank, which is the same stack with a layer of HfO₂, less this stack's.", "check_against_measurements": "This method missed its check: for six elements, differences between mean shifts were 0.32 V off, where 0.25 was allowed and predicting no change gives 0.44. That supports a large change's direction, and not its size. The other quantities are unchecked. No measured shift was compared for Li. No measured shift was compared for Na.", "limits": "There is no silicon channel, gate metal or fixed charge, and the layer was put at the interface by hand. The potentials have no explicit long-range electrostatics. PET-MAD's energies favour large dipoles more than r²SCAN's do, so it probably exaggerates differences between layers. The slab's free faces can set its gap. The melt's height is fixed by an assumed volume for each oxide, which the added thickness mostly repeats.", "note": "This is one small glass. Its step scatters from glass to glass by 0.6 to 1.2 V, depending on the layer, so only the mean of many is a prediction. A state's shares are as the DFT code divides it among the atoms, and another division would give other shares.", "zero_of_the_shifts": "The blank only adds HfO₂ to HfO₂, which should shift nothing, yet its vacuum step lies 0.26 ± 0.05 V from that of the stack with no layer, for an unknown cause. So the zero of these shifts is unsure by about that much, and those from the blank were mostly more negative than the measured ones.", "threshold_shift_of_all_cells_V": {"mean": -1.028, "standard_error": 0.078, "cells": 127, "mean_from_the_stack_with_no_layer": -0.762}, "r2SCAN": {"vacuum_step_hafnia_less_silica_eV": -2.655, "slab_gap_eV": 2.735, "highest_filled_state_shares": {"O": 0.94, "Si": 0.04, "Hf": 0.0, "Li": 0.02, "Na": 0.01}, "lowest_empty_state_shares": {"O": 0.41, "Si": 0.0, "Hf": 0.59, "Li": 0.0, "Na": 0.0}, "threshold_shift_V": 1.36, "largest_force_left_eV_per_angstrom": 0.063, "dopants": {"Li": {"effective_coordination_number": 2.33, "oxygen_bond_angstrom": 1.895, "share_of_its_oxygens_on_Si": 0.79, "share_of_its_oxygens_on_Hf": 0.36}, "Na": {"effective_coordination_number": 4.3, "oxygen_bond_angstrom": 2.386, "share_of_its_oxygens_on_Si": 0.89, "share_of_its_oxygens_on_Hf": 0.33}}, "Si_O_Si_bridges": 42, "oxygens_on_one_Si": 12, "O_O_bonds": 0}, "structure_from_the_learned_potentials": {"cell_angstrom": [10.5, 10.5, 28.0], "elements": "O O Si O O O O Si O O O Si O O O Si O Si Si O O O O O O O Si O Si Si O O O Si O O Si O Si O Si O O O O Si O O Si O Si O O O O Si O O Si O O Si Si O O Si Si O Si Si O O O O Hf O O O O O O O O O Hf Hf O Hf Hf O O Hf O Hf O O O Hf O Hf Hf O O O O O O Hf Hf O O O Hf Hf O O Hf O Hf O O Hf O O O Hf O O O O Hf Hf O Hf O O O Hf O O O O Hf Hf O Li O Li O Na Li O Li Li Li Na", "tags": "100010011000011001001011001001101010111110011001111100111000010011110011221211122212221211122112112121212221221112121211222212211112221121112121111111111111", "positions_angstrom": [[6.478, 9.3, 10.006], [10.329, 9.98, 5.655], [3.38, 1.358, 6.358], [6.757, 5.049, 8.552], [0.797, 9.457, 10.149], [6.169, 8.656, 5.854], [4.841, 9.188, 8.037], [3.742, 8.892, 12.183], [4.706, 5.17, 13.565], [3.032, 5.545, 5.43], [8.821, 7.913, 5.731], [7.364, 7.682, 6.398], [7.902, 3.769, 6.583], [8.235, 7.338, 10.491], [5.725, 2.297, 12.569], [0.332, 0.782, 6.473], [10.494, 8.426, 7.763], [3.96, 2.187, 9.381], [10.331, 9.633, 8.852], [9.469, 2.91, 8.579], [2.652, 2.567, 10.276], [4.723, 3.605, 9.179], [5.545, 5.479, 10.997], [4.985, 0.966, 9.805], [10.488, 4.592, 6.875], [1.016, 7.548, 5.464], [1.885, 4.01, 10.77], [3.54, 8.05, 6.092], [9.413, 3.357, 7.018], [4.289, 5.692, 12.113], [8.63, 1.219, 14.091], [0.295, 0.471, 8.076], [0.718, 3.594, 11.74], [10.304, 8.426, 6.133], [3.011, 4.989, 11.414], [1.853, 0.997, 6.037], [0.721, 9.377, 11.757], [3.958, 7.294, 12.29], [4.682, 9.154, 14.954], [8.091, 3.494, 12.909], [8.81, 0.382, 12.707], [9.912, 2.078, 6.151], [6.963, 6.157, 6.094], [7.049, 3.361, 10.46], [1.207, 4.691, 9.43], [3.625, 4.202, 6.196], [1.872, 6.428, 7.595], [0.001, 8.101, 12.408], [7.759, 8.425, 9.494], [3.989, 9.281, 10.64], [5.975, 4.426, 9.814], [2.199, 9.41, 12.432], [3.558, 1.579, 7.965], [3.666, 2.724, 5.506], [5.902, 8.074, 15.117], [5.051, 9.833, 9.549], [4.613, 9.629, 13.381], [4.324, 0.111, 5.891], [2.386, 6.914, 6.111], [5.187, 4.408, 6.563], [7.48, 7.823, 7.997], [9.235, 8.114, 13.464], [4.714, 9.126, 6.436], [2.556, 3.998, 7.419], [8.447, 6.741, 13.471], [8.26, 2.788, 14.394], [7.092, 2.575, 11.9], [10.414, 0.228, 12.29], [6.7, 4.818, 6.94], [1.29, 4.928, 7.831], [9.834, 8.555, 14.936], [8.808, 9.731, 9.319], [6.368, 5.699, 22.506], [1.118, 8.453, 20.745], [2.868, 3.329, 17.359], [1.11, 5.725, 20.554], [1.064, 7.336, 16.862], [4.987, 10.053, 16.389], [4.564, 4.772, 16.824], [4.622, 8.455, 20.734], [4.62, 0.48, 20.549], [6.368, 0.449, 22.501], [8.287, 9.385, 12.953], [2.865, 5.7, 22.5], [9.87, 9.573, 21.043], [8.116, 1.736, 22.138], [2.913, 4.566, 18.928], [8.117, 6.985, 22.136], [1.075, 0.732, 18.356], [4.535, 7.536, 17.163], [9.573, 3.419, 15.081], [4.618, 1.738, 22.132], [4.616, 3.203, 20.743], [4.642, 0.714, 18.263], [6.249, 4.564, 18.876], [9.868, 8.137, 22.57], [8.034, 7.205, 16.727], [8.133, 0.531, 18.484], [6.366, 8.14, 22.558], [4.588, 6.029, 18.506], [4.618, 6.99, 22.127], [9.891, 9.848, 18.881], [6.366, 2.89, 22.567], [9.649, 1.82, 18.139], [1.114, 3.2, 20.743], [9.865, 5.696, 22.506], [8.124, 8.45, 20.745], [9.808, 8.501, 16.965], [9.863, 4.32, 21.036], [9.864, 2.888, 22.563], [6.427, 7.073, 18.692], [8.11, 4.358, 17.111], [8.109, 5.904, 18.429], [2.864, 4.321, 21.036], [9.777, 7.108, 18.568], [2.871, 8.139, 22.557], [2.679, 8.454, 17.214], [9.871, 0.447, 22.515], [10.073, 3.488, 17.019], [2.756, 7.073, 18.776], [2.865, 2.889, 22.563], [2.871, 9.572, 21.032], [8.123, 0.474, 20.558], [4.619, 5.725, 20.55], [1.238, 4.669, 16.924], [1.116, 1.736, 22.135], [2.872, 0.448, 22.5], [6.544, 1.813, 18.234], [6.254, 9.831, 18.827], [8.096, 9.785, 16.943], [6.21, 3.452, 17.087], [6.368, 4.321, 21.037], [8.114, 3.196, 20.743], [1.115, 6.987, 22.134], [2.897, 1.827, 18.727], [6.879, 2.975, 15.228], [8.115, 5.724, 20.554], [1.042, 6.012, 18.464], [4.492, 2.218, 16.82], [2.988, 9.861, 18.694], [1.113, 0.478, 20.554], [1.251, 2.166, 16.85], [6.374, 9.572, 21.032], [6.426, 8.462, 17.167], [1.042, 9.874, 16.895], [4.521, 6.214, 15.098], [8.088, 1.274, 11.532], [7.38, 6.854, 14.899], [3.157, 8.649, 15.231], [1.27, 9.962, 14.594], [7.568, 6.444, 11.833], [9.946, 4.569, 18.869], [5.307, 3.422, 13.874], [9.972, 4.322, 12.794], [8.09, 2.105, 9.371], [0.257, 1.955, 10.123]]}, "structure_after_r2SCAN": {"cell_angstrom": [10.5, 10.5, 28.0], "elements": "O O Si O O O O Si O O O Si O O O Si O Si Si O O O O O O O Si O Si Si O O O Si O O Si O Si O Si O O O O Si O O Si O Si O O O O Si O O Si O O Si Si O O Si Si O Si Si O O O O Hf O O O O O O O O O Hf Hf O Hf Hf O O Hf O Hf O O O Hf O Hf Hf O O O O O O Hf Hf O O O Hf Hf O O Hf O Hf O O Hf O O O Hf O O O O Hf Hf O Hf O O O Hf O O O O Hf Hf O Li O Li O Na Li O Li Li Li Na", "tags": "100010011000011001001011001001101010111110011001111100111000010011110011221211122212221211122112112121212221221112121211222212211112221121112121111111111111", "positions_angstrom": [[6.463, 9.26, 10.017], [10.329, 9.98, 5.655], [3.38, 1.358, 6.358], [6.757, 5.049, 8.552], [0.809, 9.401, 10.117], [6.169, 8.656, 5.854], [4.841, 9.188, 8.037], [3.709, 8.798, 12.092], [4.736, 5.072, 13.493], [3.032, 5.545, 5.43], [8.821, 7.913, 5.731], [7.364, 7.682, 6.398], [7.902, 3.769, 6.583], [8.299, 7.367, 10.464], [5.6, 2.191, 12.326], [0.332, 0.782, 6.473], [10.494, 8.426, 7.763], [3.97, 2.176, 9.377], [10.331, 9.633, 8.852], [9.469, 2.91, 8.579], [2.652, 2.54, 10.265], [4.723, 3.605, 9.179], [5.663, 5.373, 10.998], [5.016, 0.958, 9.77], [10.488, 4.592, 6.875], [1.016, 7.548, 5.464], [1.9, 3.991, 10.754], [3.54, 8.05, 6.092], [9.413, 3.357, 7.018], [4.356, 5.618, 12.043], [8.426, 0.899, 13.98], [0.295, 0.471, 8.076], [0.743, 3.602, 11.75], [10.304, 8.426, 6.133], [3.08, 4.94, 11.34], [1.853, 0.997, 6.037], [0.678, 9.196, 11.7], [4.04, 7.222, 12.149], [4.58, 8.81, 14.815], [8.03, 3.216, 12.766], [8.678, 0.087, 12.596], [9.912, 2.078, 6.151], [6.963, 6.157, 6.094], [7.075, 3.19, 10.32], [1.21, 4.681, 9.43], [3.625, 4.202, 6.196], [1.872, 6.428, 7.595], [-0.013, 7.866, 12.266], [7.765, 8.435, 9.476], [3.949, 9.297, 10.593], [6.024, 4.334, 9.778], [2.149, 9.228, 12.383], [3.558, 1.579, 7.965], [3.666, 2.724, 5.506], [5.822, 7.757, 14.926], [5.055, 9.826, 9.533], [4.535, 9.503, 13.342], [4.324, 0.111, 5.891], [2.386, 6.914, 6.111], [5.187, 4.408, 6.563], [7.48, 7.823, 7.997], [9.166, 7.781, 13.243], [4.714, 9.126, 6.436], [2.556, 3.998, 7.419], [8.424, 6.376, 13.21], [8.134, 2.486, 14.229], [7.018, 2.352, 11.729], [10.31, -0.018, 12.288], [6.7, 4.818, 6.94], [1.29, 4.928, 7.831], [9.729, 8.138, 14.755], [8.799, 9.76, 9.297], [6.231, 5.188, 22.307], [0.981, 7.942, 20.547], [2.729, 2.814, 17.166], [0.973, 5.215, 20.356], [0.956, 6.835, 16.659], [4.829, 9.594, 16.309], [4.422, 4.259, 16.635], [4.485, 7.944, 20.535], [4.484, -0.031, 20.35], [6.232, -0.062, 22.303], [8.2, 9.071, 12.822], [2.729, 5.19, 22.301], [9.734, 9.062, 20.844], [7.98, 1.225, 21.94], [2.778, 4.057, 18.737], [7.98, 6.474, 21.937], [0.936, 0.218, 18.164], [4.413, 6.983, 16.9], [9.445, 3.061, 14.952], [4.481, 1.227, 21.934], [4.48, 2.693, 20.545], [4.514, 0.222, 18.105], [6.095, 4.056, 18.691], [9.731, 7.627, 22.372], [7.894, 6.686, 16.506], [8.0, 0.019, 18.292], [6.229, 7.63, 22.359], [4.456, 5.515, 18.3], [4.481, 6.479, 21.929], [9.76, 9.332, 18.694], [6.229, 2.379, 22.368], [9.519, 1.296, 17.953], [0.977, 2.69, 20.544], [9.728, 5.185, 22.307], [7.987, 7.939, 20.547], [9.685, 7.991, 16.754], [9.726, 3.809, 20.837], [9.728, 2.377, 22.365], [6.287, 6.566, 18.489], [7.982, 3.813, 17.001], [7.976, 5.401, 18.226], [2.728, 3.81, 20.837], [9.647, 6.591, 18.353], [2.734, 7.629, 22.358], [2.563, 7.96, 17.013], [9.734, -0.063, 22.316], [9.953, 2.979, 16.861], [2.644, 6.575, 18.57], [2.728, 2.378, 22.364], [2.734, 9.062, 20.833], [7.987, -0.037, 20.359], [4.482, 5.214, 20.352], [1.109, 4.161, 16.742], [0.979, 1.226, 21.936], [2.736, -0.062, 22.301], [6.428, 1.3, 18.031], [6.138, 9.315, 18.656], [7.969, 9.272, 16.76], [6.065, 2.953, 16.901], [6.231, 3.811, 20.839], [7.978, 2.686, 20.544], [0.978, 6.476, 21.936], [2.744, 1.325, 18.547], [6.724, 2.674, 15.018], [7.978, 5.214, 20.355], [0.925, 5.511, 18.258], [4.364, 1.71, 16.67], [2.847, 9.346, 18.523], [0.976, -0.033, 20.355], [1.114, 1.646, 16.659], [6.238, 9.062, 20.834], [6.311, 7.963, 16.975], [0.92, 9.367, 16.714], [4.372, 5.909, 15.091], [7.965, 1.003, 11.431], [7.228, 6.43, 14.588], [3.073, 8.232, 15.043], [1.165, 9.649, 14.481], [7.485, 6.287, 11.566], [9.834, 4.064, 18.692], [5.212, 3.269, 13.679], [9.805, 4.337, 12.592], [8.108, 1.928, 9.213], [0.284, 1.97, 10.082]]}, "run_times": ["melt and quench of 2 cells with the learned potential PET-MAD, 64 runs (156 atoms): 2,222 to 4,991 s each on 4 vCPUs (AMD EPYC, Intel Xeon).", "r²SCAN relaxation, 127 runs (156 atoms): 95 to 758 s each on 16 vCPUs (AMD EPYC, Intel Xeon).", "HSE06 single point, 4 runs (156 atoms): 324 to 595 s each on 16 vCPUs (AMD EPYC, Intel Xeon)."]}